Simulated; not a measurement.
{"formula": "Tl2HBr3", "space_group": "C2/c", "property": "refractive index and optical absorption", "method": {"name": "r²SCAN+rVV10 by independent particles, moved to HSE06's gap, without excitons, local fields, phonons or spin–orbit coupling", "program": "dft", "known_error": "In our tests on 54 crystals with direct gaps over 1.2 eV, it missed the refractive index measured below the gap by 3% on average, while Abbe numbers were about a quarter too high, and absorption near the edge was often only half the measured."}, "notes": ["If p, d or f levels of Tl form a band edge, spin–orbit coupling mixes them, which can shrink the spread between polarisations.", "The onsets share the error of HSE06's gap. In our tests on ten halides of Tl or Pb, HSE06 without spin–orbit coupling missed the measured gap by 0.3 eV on average, either way.", "In our tests on five halides of Tl or Pb, HSE06's gap with the coupling was 0.4 to 1.0 eV narrower than the measured one.", "Coordinates of k are in the reciprocal axes of the conventional cell.", "The remaining notes are on the crystal's structure and ground state.", "Without spin–orbit coupling, the gap in r²SCAN+rVV10 of a halide of Tl or Pb is typically about 10% too narrow.", "With spin–orbit coupling a gap in r²SCAN+rVV10 is usually too narrow, so it needn't be nearer the real one than the gap without."], "caution": "Some of these results are doubtful; see the notes after them.", "structure": {"cell": {"a": 10.662, "b": 8.275, "c": 8.771, "beta": 115.78}, "sites": [["Tl", "8f", 0.1578, 0.1918, 0.1458], ["H", "4e", 0, 0.4606, 0.25], ["Br", "4e", 0, 0.8998, 0.25], ["Br", "8f", 0.1417, 0.4437, 0.4399]], "relaxed_in": "r²SCAN+rVV10", "starting_structure": "a calculated one from the Alexandria database"}, "values": {"refractive_index_at_long_wavelengths": 2.18, "electronic_permittivity": 4.74, "refractive_index_at_589_nm": 2.28, "refractive_index_at_589_nm_by_polarisation": {"along b": 2.2, "at 14° from a": 2.21, "at 40° from c": 2.42}, "birefringence_at_long_wavelengths": 0.194, "birefringence_at_589_nm": 0.219, "abbe_number": 15, "onset_of_direct_absorption_at_1_per_μm_eV": 3.45, "onset_above_band_gap_eV": 0.14, "onset_of_direct_absorption_at_10_per_μm_eV": 4.12, "direct_absorption_at_589_nm_per_μm": 0, "efficiency_of_an_ideal_solar_cell_0.5_μm_thick_by_direct_absorption_percent": 1.5}, "ground_state": {"method": "r²SCAN+rVV10", "program": "dft", "energy_above_hull_meV_per_atom": 32, "magnetic_order": "none"}, "notes_on_the_results": {"notes": ["Every transition is moved up by 0.36 eV, which makes the least direct gap 3.31 eV, as in HSE06. That is also its band gap.", "The transition across r²SCAN+rVV10's least direct gap, at the zone-boundary point k = (1, 0, 0), is allowed: its Kane energy 2|p|²/m is 2.07 eV, as a mean over polarisations.", "Some polarisation reaches 1 per μm at 3.33 eV, and at 4.02 eV all of them do, a spread of 0.70 eV. The first polarisation lies at 17° from c and the last along b, 90° apart.", "Up to 10 eV, the mean ε₂, smoothed by 0.1 eV, has a peak of 9.6 at 5.6 eV.", "Spin–orbit coupling, which is left out, narrows the least direct gap by 0.26 eV, and may move the onsets by as much."]}, "run_times": {"this_property": ["HSE06 single point with band energies (12 atoms, 32 k-points, bands at 3 k-points): 24 s on 16 vCPUs (Intel Xeon).", "r²SCAN+rVV10 single point with independent-particle optics (12 atoms, 60 k-points, 110 bands, k·p interpolation between the k-points): 69 s on 4 vCPUs (Intel Xeon).", "r²SCAN+rVV10 single point with independent-particle optics (12 atoms, 60 k-points, 1 k-point for the optics, 27 empty bands): 34 s on 4 vCPUs (Intel Xeon).", "Together these used 13 vCPU-minutes."]}}